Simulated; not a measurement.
{"formula": "Rb2ZrF6", "space_group": "P-3m1", "property": "lattice thermal conductivity", "of": {"temperature_K": 600}, "method": {"name": "the phonons' Boltzmann equation with three-phonon, four-phonon and isotope scattering, and wave-like tunnelling between branches, on forces from r²SCAN", "program": "The DFT code, phono3py 4.13 and FourPhonon 1.3, with our own scripts for the force constants", "known_error": "In our tests near 300 K, some in PBEsol, crystals that were too anharmonic for this method or had imaginary modes came out at 0.3 to 4 times the measured value."}, "notes": ["Wavevectors q are in the reciprocal axes of the conventional cell.", "The remaining notes are on the crystal's structure and ground state.", "The gap of a halide in r²SCAN is typically 25 to 35% too narrow, by our tests."], "caution": "Some of these results are doubtful; see the notes after them.", "values": {"conductivity_W_per_m_K": null}, "structure": {"cell": {"a": 6.124, "c": 4.766}, "sites": [["Rb", "2d", "1/3", "2/3", 0.3019], ["Zr", "1a", 0, 0, 0], ["F", "6i", 0.1592, 0.8408, 0.7691]], "relaxed_in": "r²SCAN", "starting_structure": "a measured one from the Crystallography Open Database"}, "ground_state": {"method": "r²SCAN", "program": "dft", "energy_above_hull_meV_per_atom": 0, "magnetic_order": "none"}, "notes_on_the_results": {"notes": ["The conductivity isn't settled, since in displacements as large as thermal motion's at 600 K the cubic forces are 32.2% of the harmonic ones, and we trust force constants of the lattice at rest only up to 30%. The fitted force constants give no imaginary phonon.", "Its phonons' widths are on average 40.6% of their frequencies, counting none as over 100%, where we trust this perturbation theory only up to 8%. Without four-phonon scattering, whose calculated rates are unsure once they are so high, the mean width would be 9.5%. The solution itself came to 0.53 W/(m K), as a mean over directions. That and the figures below may be far off, and count as no values. In our tests, crystals that were too anharmonic mostly came out at 0.4 to 0.9 times their measured conductivities, but CuI at 4 times. The force constants were fitted to the forces in 100 randomly displaced supercells, with Born charges found by perturbation theory with r²SCAN.", "By direction, the solution came to 0.52 W/(m K) in the plane of a and b, and 0.56 along c.", "The heat capacity is 2.33 MJ/(m³ K). In displacements as large as classical thermal motion's, the cubic forces are 32% of the harmonic ones. The strongest bonds set that figure, which says little of a loosely held atom. Over all the modes, most of which carry little heat, the phonons' widths are on average 40.6% of their frequencies, and would be 9.5% without four-phonon scattering. Four-phonon collisions make 44% of the scattering of those that carry the heat.", "Half of the heat is carried by phonons below 44 cm⁻¹, and nine tenths below 479, in a spectrum that reaches 582 and whose widest gap runs from 252 to 460. Half is carried by free paths of over 1.2 nm, in modes that hold 1.7% of the heat capacity. Half is carried by phonons that are faster than 1.8 km/s, and half by those that live longer than 0.67 ps. These medians follow whichever modes still carry the heat, so more scattering can raise them.", "By frequency, in steps of 100 cm⁻¹ from zero, the shares of the heat are 73, 12, 4, 0, 2 and 9%. By branch, counted from the lowest at each wavevector, the first 6 carry 23, 22, 21, 1, 1 and 1%, and the other 21 together 31%.", "These are the 8 modes with the largest shares of the heat on this mesh of 1,053 wavevectors, each with its number of equivalent wavevectors, its frequency, speed and lifetime, and their joint share: branch 3 at q = (1/9, 0, 0), ×6, 24 cm⁻¹, 3.4 km/s, 2.6 ps, 5.4%; branch 1 at q = (1/9, 0, 0), ×6, 13 cm⁻¹, 1.8 km/s, 4.9 ps, 2.9%; branch 3 at q = (0, 1/9, 1/13), ×6, 31 cm⁻¹, 3.4 km/s, 1.4 ps, 2.2%; branch 3 at q = (1/9, 0, 1/13), ×6, 29 cm⁻¹, 3.2 km/s, 1.4 ps, 2.0%; branch 2 at q = (1/9, 0, 0), ×6, 14 cm⁻¹, 2.0 km/s, 2.8 ps, 1.9%; branch 3 at q = (0, 0, 1/13), ×2, 17 cm⁻¹, 3.1 km/s, 4.2 ps, 1.8%; branch 1 at q = (1/9, 0, 1/13), ×6, 16 cm⁻¹, 1.9 km/s, 3.3 ps, 1.6%; branch 3 at q = (1/9, 1/9, 1/13), ×12, 44 cm⁻¹, 3.0 km/s, 0.77 ps, 1.6%. The modes nearest Γ also stand for the longer waves that the mesh misses, so their shares, and those of the lowest frequencies, depend on the mesh. The four-phonon rates are sampled at random, so the lifetime and share of a mode that is scattered mostly that way can be far off.", "It would be 53% higher without four-phonon scattering, the same with one isotope of each element, and the same by relaxation times. Tunnelling between modes gives 68% of it, or 0.36 W/(m K), which is left out of the shares of the heat above. Our own correction for the longest sound waves, which phono3py's mesh samples poorly, gives 3% of the conductivity. In grains of 100 nm, whose walls scatter every phonon, it is 0.53 W/(m K), or 100% as much. That includes 0.36 W/(m K) of tunnelling, which was calculated again with the walls' scattering added to the modes' widths. Of the heat in those grains, tunnelling aside, half is carried below 44 cm⁻¹ and nine tenths below 483, and the lowest three branches carry 65%. With tunnelling, the conductivity within such a grain is 0.51 W/(m K) along a, 0.51 along b and 0.55 along c. Tunnelling isn't calculated again for the mean values without four-phonon scattering and with one isotope of each element, but is held at 0.36 W/(m K).", "By the fitted force constants, the lowest optical mode at Γ is 42 cm⁻¹, moving the atoms mostly perpendicular to c, with 100% of its kinetic energy on F; and the lowest mode of the waves that double the cell, at M, is 45 cm⁻¹, moving the atoms mostly perpendicular to c, with 34% of its kinetic energy on F, 34% on Rb and 32% on Zr. A mode can be low because its atoms are heavy, so these shares needn't show which atom is held most loosely.", "At 600 K its phonons are strongly damped. Heat then also shifts their frequencies, which is left out, and can change the value by a third or more.", "A separate calculation of its harmonic spectrum, by frozen waves, found no imaginary mode at its own wavevectors."]}, "run_times": {"this_property": ["Drawing of randomly displaced supercells: 1 s on 4 vCPUs (Intel Xeon).", "r²SCAN single point, 80 runs: from 8 s (27 atoms, 2×2×2 k-mesh) to 18 s (45 atoms, 6 k-points) on 4 vCPUs, summing to 17 min.", "r²SCAN single point, 24 runs (45 atoms): from 6 s to 10 s (both of those: 2×2×2 k-mesh) on 16 vCPUs (AMD EPYC), summing to 3.2 min.", "r²SCAN DFPT permittivity and Born charges with their ground state (9 atoms, 80 k-points, further k-points of its own for the field's response): 13 s on 4 vCPUs (AMD EPYC).", "phono3py and FourPhonon, phonon Boltzmann transport with three-phonon scattering and randomly sampled four-phonon processes, after a fit of force constants to given forces (9 atoms, 1,053 three-phonon q-points): 3.5 min on 16 vCPUs (AMD EPYC).", "Together these used 3.0 vCPU-hours."]}}